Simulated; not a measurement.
{"material": "Im-3m Fe(110) on Pm-3m FeCo(110)", "family": "joints between two conductors", "design": {"substrate": "FeCo", "film": "Fe", "fit": 1}, "method": "One abrupt interface between two stoichiometric slabs in vacuum, at 0 K, with the film strained to the substrate. Indices are on the axes of each space group's standard setting. Each crystal was relaxed beforehand in r²SCAN+rVV10 in VASP. The learned potential PET-MAD ranked its faces and endings, and with D3 chose the arrangement, and but for magnetic metals and some other magnets set the film's thinning and inner displacements and each slab's far face, which DFT holds as they are. r²SCAN+rVV10 in our DFT code (PAW, 480 eV, dipole correction) relaxed up to 6 Å on each side of the interface, and the same atoms of each slab alone, for up to three pairs of endings. The values are those of the pair with the highest work of separation less the cost of its two cuts, which is the potential's less what the bare slabs gain in DFT.", "check_against_measurements": {"summary": "The works were compared with published values for 30 pairs. The 6 pairs of solid elements, whose values rest on estimated surface energies, were 0.27 J/m² off (root mean square), but the 24 of a metal on a carbide, nitride or boride, mostly measured as liquid drops and then raised by 28% (the median by which the solid metals' calculated surface energies exceed their liquids' measured surface tensions), were 1.3 J/m² too high on average, and their differences hardly beat predicting none (1.15 against 1.26 J/m²). The work functions of 41 faces, nearly all of elements, were 0.31 eV off, and 0.11 eV too low on average. Works between other compounds, and the distance, are unchecked. About a fifth of the library was added after this comparison: most of its magnets, ordered alloys and semimetals, every crystal of over 24 atoms, and those with Pr, Nd or a noble gas.", "properties": {"work of separation": {"bar": "missed, with an error in a change of 1.18 J/m², against a bar of 0.45 and 1.44 for predicting no change", "least_change_taken_as_resolved": "1.45 J/m²"}, "contact potential": {"bar": "missed, with an error in a change of 0.41 eV, against a bar of 0.30 and 0.82 for predicting no change", "least_change_taken_as_resolved": "0.45 eV"}}}, "warnings": ["Nothing tests how far the two crystals would react in time, or whether this interface could be grown. Other faces, endings or oxygen contents can give very different values."], "substrate": {"formula": "FeCo", "space_group": "Pm-3m", "lattice_lengths_A": [2.828, 2.828, 2.828], "face": "(110)", "cells_in_the_ending": 1, "outer_planes_before_relaxing": "FeCo, FeCo at 2.0 Å", "on_the_relaxed_bare_face": "each element's outermost atom lies at a depth of 0.0 Å for Fe and 0.1 Å for Co", "bare_work_function_eV": 5.01}, "film": {"formula": "Fe", "space_group": "Im-3m", "lattice_lengths_A": [2.855, 2.855, 2.855], "face": "(110)", "cells_in_the_ending": 1, "outer_planes_before_relaxing": "Fe, Fe at 2.0 Å", "note": "The lattice lengths are the unstrained crystal's, and the bare levels the strained film's.", "bare_work_function_eV": 5.06}, "fit": "2 cells of Fe(110) on 1 of FeCo(110), with [001] along [001], in 11.3 Å² and 24 atoms; the film is strained by −0.9% and −0.9% in the plane and +1.0% along its normal", "values": {"work_of_separation_J_per_m2": 6.0, "shortest_distance_across_A": 2.45, "contact_potential_eV": 0.05}, "standard_errors": {}, "definitions": {"work_of_separation_J_per_m2": "The energy to part the interface into two relaxed slabs, with the film still strained.", "shortest_distance_across_A": "The shortest distance between an atom of the substrate and one of the film.", "contact_potential_eV": "The film's work function less the substrate's, on the bare faces that join."}, "search": ["the learned potential PET-MAD, with D3's dispersion, relaxed 32 placings, and has a work of separation of 7.08 J/m² for this one", "FeCo ends, before relaxing and in one cell of its face, in FeCo, FeCo at 2.0 Å", "the potential has no spin, and was given Cr in place of Fe and Ni in place of Co", "in the search, ferromagnetic FeCo kept its bulk's structure throughout", "in the search, ferromagnetic Fe kept its bulk's structure throughout"], "other_endings": [], "bonding": "shortest distance across 2.45 Å (Fe–Co, the film's atom first); contacts within 1.17 times their covalent radii and 0.7 Å of both atoms' shortest: Fe–Co 35.4 per nm² at 2.45–2.85 Å, Fe–Fe 35.4 per nm² at 2.46–2.82 Å", "structure": {"cell_A": [[2.828, 0.0, 0.0], [0.0, 3.999, 0.0], [0.0, 0.0, 35.84]], "symbols": "Fe Co Fe Co Fe Co Fe Co Fe Co Fe Co Fe Fe Fe Fe Fe Fe Fe Fe Fe Fe Fe Fe", "substrate_atoms": 12, "positions_from_the_learned_potential_A": [[0.0, 2.0, 6.85], [1.41, 0.0, 6.85], [0.0, 0.0, 8.85], [1.41, 2.0, 8.85], [0.0, 2.0, 10.85], [1.41, 0.0, 10.85], [0.0, 0.0, 12.85], [1.41, 2.0, 12.85], [0.0, 2.0, 14.85], [1.41, 0.0, 14.85], [0.0, 0.0, 16.85], [1.41, 2.0, 16.85], [2.82, 0.01, 28.99], [1.41, 0.01, 26.95], [2.82, 0.01, 24.91], [1.41, 0.01, 22.87], [2.82, 0.01, 20.83], [1.41, 0.01, 18.79], [1.41, 2.01, 28.99], [2.82, 2.01, 26.95], [1.41, 2.01, 24.91], [2.82, 2.01, 22.87], [1.41, 2.01, 20.83], [2.82, 2.01, 18.79]], "relaxed_positions_A": [[0.0, 2.0, 6.85], [1.41, 0.0, 6.85], [0.0, 0.0, 8.85], [1.41, 2.0, 8.85], [0.0, 2.0, 10.85], [1.41, 0.0, 10.85], [-0.0, -0.0, 12.85], [1.41, 2.0, 12.85], [-0.0, 2.0, 14.86], [1.41, 0.0, 14.84], [-0.0, 0.0, 16.85], [1.41, 2.0, 16.84], [2.83, 0.0, 29.04], [1.41, 0.0, 27.0], [2.83, 0.0, 24.96], [1.41, 0.0, 22.91], [2.83, 0.0, 20.87], [1.41, 0.0, 18.87], [1.41, 2.0, 29.04], [2.83, 2.0, 27.0], [1.41, 2.0, 24.96], [2.83, 2.0, 22.92], [1.41, 2.0, 20.89], [2.83, 2.0, 18.84]], "largest_force_eV_per_A": 0.012}, "run_times": ["structure search with the learned potential PET-MAD and D3 (24 atoms): 54 s on 16 vCPUs (AMD EPYC).", "r²SCAN+rVV10 relaxation of a slab in our DFT code, 3 runs (12 to 24 atoms): 16 to 266 s each on 16 vCPUs (AMD EPYC).", "r²SCAN+rVV10 single point of a slab in our DFT code, 3 runs (12 to 24 atoms): 11 to 76 s each on 16 vCPUs (AMD EPYC)."]}